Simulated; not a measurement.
{"title": "On fluorinated β-Ga₂O₃(010), with 11.6 F per nm², Si(CH₃)₃(NMe₂) hands one NMe₂ to one Ga atom, and leaves with one of the surface's halogen atoms", "sort": "barrier of a ligand exchange", "process": "A model of a step in thermal atomic layer etching. Materials and reagents are varied systematically, so this pair needn't be a known or workable etch.", "equation": "F* + Si(CH₃)₃(NMe₂) → NMe₂* + SiF(CH₃)₃", "notation": "A star marks what is bound to the surface. Each gas is the one written molecule, though some would condense or form dimers, as those of Al and Ga do strongly. NMe₂ is dimethylamide.", "surface": "fluorinated β-Ga₂O₃(010), with 11.6 F per nm². The reacting atom is one of the top Ga atoms, chosen for its bonds to F. It starts with 3 F and 2 O as neighbours, of which no F is terminal. Only paths that hand the ligand to that atom were searched.", "series": [{"series": "On fluorides and fluorinated surfaces, Si(CH₃)₃(NMe₂) hands one NMe₂ to a metal atom, and leaves with one of the surface's halogen atoms", "what_changes": "the surface", "here": "fluorinated β-Ga₂O₃(010), with 11.6 F per nm²"}, {"series": "On fluorinated β-Ga₂O₃(010), with 11.6 F per nm², a reagent hands one NMe₂ to one Ga atom, and leaves with one of the surface's halogen atoms", "what_changes": "the reagent", "here": "Si(CH₃)₃(NMe₂)"}, {"series": "On fluorinated β-Ga₂O₃(010), with 11.6 F per nm², Si(CH₃)₃L hands one L to one Ga atom, and leaves with one of the surface's halogen atoms", "what_changes": "the ligand L", "here": "NMe₂"}], "method": {"slab": "The slab was cut from the bulk crystal, with 6 planes, of which the lowest 2 are held. Some of the top layer's O were each exchanged for two F, at places that were sought with the learned potential PET-MAD and ranked in r²SCAN+rVV10. Its back has the same ending, which is held too. For this record DFT relaxed all but the 48 held atoms of the slab's 136 (Ga₄₈O₅₆F₃₂), in a periodic cell of 11.59 by 12.21 Å at 104° (1.37 nm²) that is 27.5 Å high.", "dft": "Plane-wave PAW DFT, with a cutoff of 570 eV (around which the plane waves fade out), the Γ point alone, Gaussian smearing of 0.02 eV and a dipole correction. Each gas is one molecule in a box, at the same cutoff. Structures were converged on r²SCAN+rVV10's own forces, to 0.03 eV/Å unless a doubt says otherwise, by our optimiser, in which a learned potential only chooses the next point. Each energy is then a single point with a search for lower electronic states, magnetic ones included. The values in HSE06-D3(BJ), rev-vdW-DF2 and RPBE are such single points on r²SCAN+rVV10's structures, and not those methods' own minima or saddles. RPBE has no dispersion term, so can put a state that dispersion binds, as it does a large adsorbed molecule, far too high.", "search": "Paths were searched with the potential PET-MAD (PET-MAD-S 1.6, learned from r²SCAN without spin), with D3(BJ) added. From 16 choices of reacting atoms it relaxed 217 poses with the bonds half made, tried to climb from 32 of them to saddles, and drove the bonds from 20 other starts, and found 19 paths, repeats included. The choices were of these sorts: Si goes to a terminal F that isn't bonded to that Ga atom; Si goes to a bridging F of the same Ga atom; Si goes to a bridging F that isn't bonded to that Ga atom. 3 of the lowest paths were then tried in DFT. The record gives one that runs downhill from the gas if there is one, and otherwise the lowest, preferring those without side reactions. Each saddle has a negative curvature in DFT, and was followed down on both sides. A lower path, or another reaction altogether, may exist. Any barrier between the gas and the path's start wasn't searched for in DFT. Where a path's products lie above its saddle, it was ranked mostly by their energy in the potential. The potential also searched for deeper bound states, from about 30 starts in which the ligand had already passed. In r²SCAN+rVV10, none had a rise to the products over 0.1 eV above the path's largest.", "zero_point_terms": "They are harmonic, from the vibrations of 18 atoms at and around the reacting bonds, with all the others held. None is given for a value whose free molecule isn't wholly among those atoms.", "warnings": "The optimiser's points go through the program's interface for dynamics, which can warn of a trajectory's energy whenever the search jumps to an unrelated structure. A real change of electronic state at a given structure shows against its single point, and is then listed as a doubt."}, "known_errors": ["This sort missed our check against the temperatures at which chlorosilanes begin to exchange Cl for F on fluoride powders, which tests only an order. Over 14 cases, the path's highest point over the free reagent in r²SCAN+rVV10 put 16 of 22 like pairs (73%) in the measured order, where the mark was 75% and chance gives 50%. No other reagent or sort of surface was tested. Si(CH₃)₄, which doesn't react, lay above SiCl₄ on 5 of the 5 fluorides that have both values, where the mark was 5 of 6. No single step's measured barrier was found.", "A search with twice the effort and another seed led DFT to a highest saddle or a product over 0.1 eV lower in 8 of 28 repeated cases (by up to 1.19 eV), and to another sort of outcome in 3. On bare oxides alone, it found a lower one in 4 of 7. A finer k-mesh changed 14 cases' energies by 0.003 eV on average (0.4% of their mean size), and by at most 0.01.", "Molecules and crystals passed our check of the changes between like cases, against measured or tabulated enthalpies, which include the vibrations that these energies lack. r²SCAN+rVV10's mean errors, with their shares of the enthalpies' mean size, were 0.17 eV (5%) for 19 sublimations of halides, 0.10 eV (9%) for 13 gaseous dimers and adducts, 0.31 eV (33%) for 9 gas reactions that each exchange two to four F for Cl (half of it from InF₃ alone) and 0.33 eV (35%) for 4 reactions that form gaseous acetylacetonates. In the first two groups its values mostly lie above the enthalpies. On r²SCAN+rVV10's structures the four shares were 4, 8, 50 and 52% in HSE06-D3(BJ); 11, 10, 39 and 46% in rev-vdW-DF2; 43, 42, 41 and 53% in RPBE; 4, 5, 35 and 24% in ωB97M-V.", "Energies are electronic ones, extrapolated to no smearing, with no zero-point, thermal or entropy terms and no spin–orbit coupling. They hold for this slab and coverage, and the slab's size wasn't varied for this case."], "doubts": ["Some of these results are doubtful; see the notes after them."], "reacting_bonds": {"site_and_mechanism": "Si goes to a bridging F of the same Ga atom", "bonds_to_form": ["N150–Ga125", "Si137–F129"], "bonds_to_break": ["Si137–N150"], "bonds_free_to_break_or_stay": ["F129–Ga125", "F129–Ga126"]}, "outcome": "One saddle was found on the path.", "values": [{"quantity": "barrier", "definition": "The energy of the saddle less that of the path's start.", "eV": {"r²SCAN+rVV10": 1.03, "HSE06-D3(BJ)": 0.97, "rev-vdW-DF2": 1.03, "RPBE": 1.08}, "agreement": "The slab's 3 methods with dispersion span 0.06 eV, or 6% of r²SCAN+rVV10's value.", "zero_point_term_to_add_eV": {"r²SCAN+rVV10": -0.01}}, {"quantity": "saddle's energy from the gas", "definition": "The energy of the saddle less that of the reactants apart. It's negative where the saddle lies below the gas's level.", "eV": {"r²SCAN+rVV10": -0.82, "HSE06-D3(BJ)": -0.73, "rev-vdW-DF2": -0.52, "RPBE": 1.02}, "agreement": "The slab's 3 methods with dispersion agree on the sign, and span 0.30 eV, or 37% of r²SCAN+rVV10's value. RPBE, without dispersion, has the opposite sign to r²SCAN+rVV10."}, {"quantity": "reverse barrier", "definition": "The energy of the saddle less that of the path's end.", "eV": {"r²SCAN+rVV10": 0.47, "HSE06-D3(BJ)": 0.49, "rev-vdW-DF2": 0.43, "RPBE": 0.64}, "agreement": "The slab's 3 methods with dispersion span 0.06 eV, or 13% of r²SCAN+rVV10's value.", "zero_point_term_to_add_eV": {"r²SCAN+rVV10": -0.01}}, {"quantity": "adsorption energy", "definition": "The energy of the path's start less that of the reactants apart. It's negative where the gas binds, before it reacts. Only places near the reacting sites were searched.", "eV": {"r²SCAN+rVV10": -1.85, "HSE06-D3(BJ)": -1.71, "rev-vdW-DF2": -1.55, "RPBE": -0.05}, "agreement": "The slab's 3 methods with dispersion agree on the sign, and span 0.30 eV, or 16% of r²SCAN+rVV10's value. RPBE, without dispersion, has the same sign as r²SCAN+rVV10."}, {"quantity": "reaction energy", "definition": "The energy of the products apart less that of the reactants apart. It's negative where the step releases energy. The surface after was relaxed from this path's end, and may not be in its lowest form.", "eV": {"r²SCAN+rVV10": -1.55, "HSE06-D3(BJ)": -1.53, "rev-vdW-DF2": -1.56, "RPBE": -1.12}, "agreement": "The slab's 3 methods with dispersion agree on the sign, and span 0.03 eV, or 2% of r²SCAN+rVV10's value. RPBE, without dispersion, has the same sign as r²SCAN+rVV10."}, {"quantity": "reaction energy before anything leaves", "definition": "The energy of the path's end less that of the reactants apart.", "eV": {"r²SCAN+rVV10": -1.28, "HSE06-D3(BJ)": -1.22, "rev-vdW-DF2": -0.95, "RPBE": 0.39}, "agreement": "The slab's 3 methods with dispersion agree on the sign, and span 0.33 eV, or 26% of r²SCAN+rVV10's value. RPBE, without dispersion, has the opposite sign to r²SCAN+rVV10."}, {"quantity": "desorption energy of what leaves", "definition": "The energy of the products apart less that of the path's end. It includes the surface's relaxation afterwards, and no barrier to it was searched for.", "eV": {"r²SCAN+rVV10": -0.27, "HSE06-D3(BJ)": -0.31, "rev-vdW-DF2": -0.61, "RPBE": -1.51}, "agreement": "The slab's 3 methods with dispersion agree on the sign, and span 0.34 eV, or 126% of r²SCAN+rVV10's value. RPBE, without dispersion, has the same sign as r²SCAN+rVV10."}], "notes": ["No rate is given, since the barrier or the vibrations that were calculated don't support one."], "states": {"about": "All of these are r²SCAN+rVV10's, unless a key names another method. An atom's number is its place in the cell, and a bonded neighbour is any atom within about 1.3 times the sum of the covalent radii, which at a saddle can be a mere contact. Energies count from the surface before the step, with any arriving gas far away. An imaginary wavenumber is from DFT's curvature along a direction that the optimiser's model gave, so its size is a lower limit. A slab's gap and edges are those of the whole thin slab at its k-points, surface states and underside included, so they aren't the material's own. Where a molecule has no bound empty level, its LUMO is a state of its box. The dipole is the whole cell's, and is positive where its positive end is on top.", "in_order": [{"state": "the surface before the step", "is": "a minimum", "lengths_Å": {"F129–Ga125": 1.98, "F129–Ga126": 1.97}, "bonded_neighbours_Å": {"Ga125": "O102 1.85, O116 1.87, F109 1.93, F131 1.94, F129 1.98", "Ga126": "O101 1.85, O115 1.87, F110 1.93, F132 1.94, F129 1.97", "F129": "Ga126 1.97, Ga125 1.98"}, "bader_charges_e": {"Ga125": 2.11, "Ga126": 2.11, "F129": -0.74}, "gap_eV": {"r²SCAN+rVV10": 3.34, "HSE06-D3(BJ)": 4.58}, "band_edges_from_the_vacuum_eV": {"r²SCAN+rVV10": {"highest_filled": -8.92, "lowest_empty": -5.59}, "HSE06-D3(BJ)": {"highest_filled": -9.83, "lowest_empty": -5.24}}, "dipole_e_Å": 0.0}, {"state": "the arriving gas", "is": "a molecule of SiC₅H₁₅N", "lengths_Å": {"Si137–N150": 1.74}, "bonded_neighbours_Å": {"Si137": "N150 1.74, C146 1.87, C142 1.87, C138 1.88", "N150": "C152 1.45, C151 1.45, Si137 1.74"}, "bader_charges_e": {"Si137": 3.02, "N150": -1.51}, "homo_lumo_gap_eV": {"r²SCAN+rVV10": 4.76, "HSE06-D3(BJ)": 5.12}}, {"state": "the path's start", "is": "a minimum", "energy_eV": -1.85, "lengths_Å": {"N150–Ga125": 2.07, "Si137–F129": 2.75, "Si137–N150": 1.89, "F129–Ga125": 2.23, "F129–Ga126": 1.82}, "bonded_neighbours_Å": {"Ga125": "O116 1.91, O102 1.95, F109 1.99, F131 2.05, F129 2.23, N150 2.07", "Ga126": "F129 1.82, F132 1.98, F110 1.99, O115 1.84, O101 1.85", "F129": "Ga126 1.82, Ga125 2.23", "Si137": "C146 1.85, C142 1.87, C138 1.87, N150 1.89", "N150": "C151 1.50, C152 1.50, Si137 1.89, Ga125 2.07"}, "bader_charges_e": {"Ga125": 2.02, "Ga126": 2.09, "F129": -0.77, "Si137": 2.96, "N150": -1.39, "sum over the atoms from the gas": 0.29}, "gap_eV": {"r²SCAN+rVV10": 3.35, "HSE06-D3(BJ)": 4.34}, "dipole_e_Å": 0.92}, {"state": "the saddle", "is": "a saddle", "energy_eV": -0.82, "lengths_Å": {"N150–Ga125": 1.92, "Si137–F129": 1.79, "Si137–N150": 2.59, "F129–Ga125": 2.87, "F129–Ga126": 1.89}, "angles_deg": {"Si137–N150–Ga125": 111, "F129–Ga125–N150": 59, "N150–Si137–F129": 66, "Ga125–F129–Si137": 104, "Ga126–F129–Si137": 136}, "imaginary_wavenumber_per_cm": 82, "bonded_neighbours_Å": {"Ga125": "O116 1.86, O102 1.97, N150 1.92, F131 2.04, F109 2.06", "Ga126": "O115 1.82, O101 1.85, F129 1.89, F110 1.96, F132 1.96", "F129": "Si137 1.79, Ga126 1.89", "Si137": "F129 1.79, C146 1.85, C138 1.86, C142 1.86", "N150": "C152 1.48, C151 1.48, Ga125 1.92"}, "bader_charges_e": {"Ga125": 1.93, "Ga126": 2.09, "F129": -0.85, "Si137": 2.98, "N150": -1.17}, "gap_eV": {"r²SCAN+rVV10": 1.3, "HSE06-D3(BJ)": 2.26}, "dipole_e_Å": 0.66}, {"state": "the path's end", "is": "a minimum", "energy_eV": -1.28, "lengths_Å": {"N150–Ga125": 1.85, "Si137–F129": 1.72, "Si137–N150": 4.04, "F129–Ga125": 4.27, "F129–Ga126": 1.97}, "bonded_neighbours_Å": {"Ga125": "N150 1.85, O116 1.86, O102 1.94, F131 2.09, F109 2.11", "Ga126": "O115 1.81, O101 1.88, F110 1.91, F132 1.91, F129 1.97", "F129": "Si137 1.72, Ga126 1.97", "Si137": "F129 1.72, C138 1.84, C146 1.85, C142 1.85", "N150": "C151 1.46, C152 1.47, Ga125 1.85"}, "bader_charges_e": {"Ga125": 1.92, "Ga126": 2.1, "F129": -0.85, "Si137": 3.02, "N150": -1.2}, "gap_eV": {"r²SCAN+rVV10": 0.69, "HSE06-D3(BJ)": 1.68}, "dipole_e_Å": 0.73}, {"state": "the surface after the step", "is": "a minimum", "lengths_Å": {"N150–Ga125": 2.06}, "bonded_neighbours_Å": {"Ga125": "O102 1.86, O116 1.89, F109 1.98, F131 2.03, N150 2.06", "Ga126": "O101 1.86, O115 1.89, F110 1.98, F132 2.02, N150 2.06", "N150": "C152 1.50, C151 1.50, Ga125 2.06, Ga126 2.06"}, "bader_charges_e": {"Ga125": 1.98, "Ga126": 1.98, "N150": -1.18}, "gap_eV": {"r²SCAN+rVV10": 3.37, "HSE06-D3(BJ)": 4.54}, "band_edges_from_the_vacuum_eV": {"r²SCAN+rVV10": {"highest_filled": -8.28, "lowest_empty": -4.91}, "HSE06-D3(BJ)": {"highest_filled": -9.1, "lowest_empty": -4.56}}, "dipole_e_Å": 0.48, "other_bonds_since_the_reactants": "Ga126–N150 formed"}, {"state": "the leaving gas", "is": "a molecule of SiC₃H₉F", "lengths_Å": {"Si137–F129": 1.61}, "bonded_neighbours_Å": {"F129": "Si137 1.61", "Si137": "F129 1.61, C138 1.86, C146 1.86, C142 1.86"}, "bader_charges_e": {"F129": -0.88, "Si137": 3.06}, "homo_lumo_gap_eV": {"r²SCAN+rVV10": 7.31, "HSE06-D3(BJ)": 7.62}}]}, "structures": {"about": "Positions in Å of the reacting groups and the atoms that hold them, with the vacuum along +z. The minima and saddles are r²SCAN+rVV10's. The slab is periodic in its plane, so two bonded atoms may be printed a cell apart.", "the path's start": "O101 7.31 -0.02 13.61; O102 4.32 0.06 13.81; F109 5.72 2.13 14.84; F110 5.92 -2.22 14.76; O115 8.77 -2.15 14.85; O116 2.84 2.16 14.90; Ga125 4.23 1.01 15.51; Ga126 7.41 -0.97 15.19; F129 6.05 -0.15 16.08; F131 2.62 -0.02 16.27; F132 8.79 -0.03 16.26; Si137 4.97 -0.15 18.61; C138 4.43 0.34 20.34; H139 4.74 -0.47 21.00; H140 4.92 1.25 20.70; H141 3.35 0.46 20.46; C142 6.80 -0.50 18.73; H143 7.45 0.32 18.45; H144 7.03 -0.77 19.76; H145 7.07 -1.37 18.11; C146 4.05 -1.68 18.10; H147 2.97 -1.60 18.21; H148 4.27 -1.98 17.08; H149 4.40 -2.48 18.76; N150 4.54 1.33 17.52; C151 5.66 2.33 17.69; C152 3.29 1.93 18.09; H153 6.55 1.96 17.20; H154 5.86 2.46 18.76; H155 5.36 3.28 17.27; H156 2.55 1.15 18.27; H157 3.52 2.44 19.03; H158 2.88 2.66 17.41", "the saddle": "O101 7.31 -0.05 13.68; O102 4.30 0.10 13.85; F109 5.75 2.10 14.75; F110 5.92 -2.08 14.87; O115 8.84 -2.22 14.90; O116 2.73 2.21 14.88; Ga125 4.10 1.13 15.52; Ga126 7.52 -1.02 15.24; F129 6.39 -0.27 16.55; F131 2.59 0.00 16.28; F132 8.89 -0.05 16.26; Si137 5.93 -0.68 18.23; C138 6.47 0.46 19.60; H139 6.71 -0.21 20.44; H140 7.39 0.98 19.34; H141 5.74 1.19 19.95; C142 7.22 -2.03 18.32; H143 8.24 -1.65 18.22; H144 7.16 -2.51 19.29; H145 7.08 -2.82 17.58; C146 4.29 -1.51 18.29; H147 3.46 -0.87 18.59; H148 4.04 -1.95 17.32; H149 4.36 -2.34 18.99; N150 4.72 1.42 17.31; C151 5.77 2.46 17.41; C152 3.61 1.81 18.20; H153 6.71 2.10 16.99; H154 5.94 2.69 18.46; H155 5.50 3.39 16.92; H156 2.79 1.10 18.14; H157 3.97 1.82 19.23; H158 3.23 2.81 17.97", "the path's end": "O101 7.30 -0.07 13.75; O102 4.26 0.09 13.80; F109 5.72 2.15 14.71; F110 5.86 -1.95 14.93; O115 8.88 -2.23 14.88; O116 2.72 2.19 14.88; Ga125 4.08 1.06 15.47; Ga126 7.53 -1.10 15.30; F129 7.02 -1.54 17.15; F131 2.49 0.00 16.31; F132 8.78 -0.01 16.25; Si137 6.27 -2.54 18.34; C138 5.61 -1.30 19.53; H139 5.10 -1.81 20.35; H140 6.40 -0.68 19.95; H141 4.89 -0.65 19.03; C142 7.61 -3.55 19.10; H143 8.58 -3.08 18.95; H144 7.45 -3.61 20.18; H145 7.66 -4.56 18.69; C146 4.90 -3.43 17.46; H147 4.24 -2.69 17.00; H148 5.30 -4.12 16.71; H149 4.31 -4.00 18.17; N150 4.84 1.05 17.15; C151 6.15 1.64 17.35; C152 3.94 1.55 18.20; H153 6.88 1.31 16.61; H154 6.53 1.33 18.34; H155 6.14 2.74 17.33; H156 2.98 1.04 18.18; H157 4.40 1.35 19.18; H158 3.77 2.63 18.13"}, "notes_on_the_results": {"doubts": ["What leaves is still bonded at the path's end (Ga126–F129), yet its leaving costs little or nothing. The surface's rearrangement afterwards probably hides that cost, so the desorption energy and the largest rise may be far too low."]}, "run_times": ["search for a molecule's low forms with the learned potential OrbMol-v2, 2 runs (14 to 22 atoms): 22 to 108 s each on 8 vCPUs (AMD EPYC).", "search for the step's paths with the learned potential PET-MAD and D3(BJ) (158 atoms): 7,495 s on 16 vCPUs (AMD EPYC).", "r²SCAN+rVV10 relaxation, with the learned potential PET-MAD choosing the steps, 9 runs (136 to 158 atoms): 41 to 465 s each on 16 vCPUs (AMD EPYC, Intel Xeon).", "r²SCAN+rVV10 single point, with a search for lower electronic states, 12 runs (136 to 158 atoms): 73 to 313 s each on 16 vCPUs (AMD EPYC, AMD EPYC 9755, Intel Xeon).", "r²SCAN+rVV10 relaxation of a molecule in the DFT code, with the learned potential PET-MAD choosing the steps, 3 runs (14 to 22 atoms): 24 to 84 s each on 8 vCPUs (AMD EPYC, Intel Xeon).", "r²SCAN+rVV10 single point of a molecule in the DFT code, with a search for lower electronic states, 5 runs (14 to 22 atoms): 28 to 99 s each on 8 vCPUs (AMD EPYC, Intel Xeon).", "r²SCAN+rVV10 search for saddles and their ends in the DFT code, with the learned potential PET-MAD choosing the steps (158 atoms): 2,610 s on 16 vCPUs (Intel Xeon).", "rev-vdW-DF2 single point of a molecule in the DFT code, with a search for lower electronic states, 4 runs (14 to 22 atoms): 25 to 85 s each on 8 vCPUs (AMD EPYC, Intel Xeon).", "RPBE single point of a molecule in the DFT code, with a search for lower electronic states, 4 runs (14 to 22 atoms): 15 to 38 s each on 8 vCPUs (AMD EPYC).", "HSE06-D3(BJ) single point of a molecule in the DFT code, with a search for lower electronic states, 2 runs (22 atoms): 17 to 21 s each on one H200.", "HSE06-D3(BJ) single point of a molecule in the DFT code, with a search for lower electronic states, 2 runs (14 atoms): 38 to 64 s each on 8 vCPUs (AMD EPYC).", "rev-vdW-DF2 single point, with a search for lower electronic states, 3 runs (136 to 144 atoms): 44 to 153 s each on 16 vCPUs (AMD EPYC, AMD EPYC 9755).", "RPBE single point, with a search for lower electronic states, 3 runs (136 to 144 atoms): 32 to 135 s each on 16 vCPUs (AMD EPYC, Intel Xeon).", "HSE06-D3(BJ) single point, with a search for lower electronic states, 2 runs (136 atoms): 14 to 18 s each on one H200.", "rev-vdW-DF2 single points on 4 structures in the DFT code, with a search for lower electronic states (158 atoms): 548 s on 16 vCPUs (Intel Xeon).", "RPBE single points on 4 structures in the DFT code, with a search for lower electronic states (158 atoms): 399 s on 16 vCPUs (Intel Xeon).", "HSE06-D3(BJ) single points on 4 structures in the DFT code, with a search for lower electronic states (158 atoms): 72 s on one H100.", "r²SCAN+rVV10 force constants by finite differences in the DFT code, 5 runs (136 to 158 atoms): 727 to 3,399 s each on 16 vCPUs (AMD EPYC, Intel Xeon, Intel Xeon Platinum 8488C).", "r²SCAN+rVV10 force constants by finite differences in the DFT code, 2 runs (14 to 22 atoms): 246 to 302 s each on 8 vCPUs (AMD EPYC).", "search for bound states with the learned potential PET-MAD and D3(BJ) (158 atoms): 376 s on 16 vCPUs (Intel Xeon).", "ωB97M-V single point, with a search for lower electronic states (136 atoms): 46 s on one H200.", "search for low forms with the learned potential PET-MAD and D3(BJ) (144 atoms): 1,734 s on 16 vCPUs (AMD EPYC).", "HSE06-D3(BJ) single point, with a search for lower electronic states (144 atoms): 374 s on 16 vCPUs (AMD EPYC).", "ωB97M-V single point, with a search for lower electronic states (144 atoms): 2,842 s on 16 vCPUs (Intel Xeon).", "r²SCAN+rVV10 relaxation of a molecule in the DFT code, with the learned potential OrbMol-v2 choosing the steps, 2 runs (14 to 22 atoms): 19 to 61 s each on 16 vCPUs (AMD EPYC).", "ωB97M-V single point of a molecule in the DFT code, with a search for lower electronic states, 2 runs (14 to 22 atoms): 18 to 19 s each on one H200.", "a run of the DFT code that needed more memory (14 atoms): 55 s on 8 vCPUs (AMD EPYC)."]}